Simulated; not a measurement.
{"formula": "Os2O3F7", "space_group": "P2_1/c", "property": "relaxed structure and formation energy", "method": {"name": "r²SCAN+rVV10", "program": "dft", "known_error": "On crystals of molecules or chains in our tests, it missed measured formation enthalpies by 0.07 eV per atom and volumes by 3% on average; but in 131 F-rich crystals, r²SCAN+rVV10, mostly without a U, made every volume smaller than the measured one, by 6% on average. Its competing phases and elements may have used any of our builds. Put on one zero, their energies agreed within 0.13 meV per atom in nine of ten, but about one magnetic run in fifty ended in another state."}, "notes": ["A learned potential took the relaxation's first steps, and DFT finished it. No distortion of lower symmetry was looked for, except any that an order of spins or orbitals brings, so the crystal may be unstable against one.", "The values with spin–orbit coupling rest on a further run, with no atom moved and the spins started along c. All the others leave it out.", "The hull is built from a list of measured and predicted phases of these elements, in the same method. Most of those were relaxed by a learned potential and then loosely by DFT, which in a few left the potential's cell as it was.", "In our tests the cohesive energies of 22 transition metals missed by 0.4 eV per atom on average, and a compound carries its elements' errors in proportion.", "The cohesive energy is relative to free atoms, and not to free molecules.", "A label such as Os1 counts that element's sites, in the structure's order.", "The formation energy is relative to hcp Os, O₂ molecules and F₂ molecules.", "Our list of phases has no other structure of this formula, so none was compared.", "Without a U, the gap in r²SCAN+rVV10 of a compound with moments on an open d shell can be several times too narrow.", "With spin–orbit coupling a gap in r²SCAN+rVV10 is usually too narrow, so it needn't be nearer the real one than the gap without.", "The magnetic orders were compared without spin–orbit coupling, which is strong on Os, and can change which is lowest.", "r²SCAN+rVV10 can choose the wrong magnetic order, or give one to a crystal that really has none."], "caution": "Some of these results are doubtful; see the notes after them.", "structure": {"cell": {"a": 5.348, "b": 9.771, "c": 12.049, "beta": 99.06}, "sites": [["Os", "4e", 0.0048, 0.2475, 0.0001], ["Os", "4e", 0.3542, 0.509, 0.2216], ["O", "4e", 0.4047, 0.0771, 0.8434], ["O", "4e", 0.4561, 0.5708, 0.8566], ["O", "4e", 0.4975, 0.6601, 0.2514], ["F", "4e", 0.023, 0.563, 0.2299], ["F", "4e", 0.0941, 0.6678, 0.6394], ["F", "4e", 0.0959, 0.1596, 0.6452], ["F", "4e", 0.1996, 0.5911, 0.053], ["F", "4e", 0.1946, 0.0972, 0.0543], ["F", "4e", 0.2765, 0.6752, 0.4463], ["F", "4e", 0.2833, 0.1722, 0.4501]], "relaxed_in": "r²SCAN+rVV10", "before_relaxation": {"source": "a measured one from the Crystallography Open Database", "space_group": "P2_1/c", "cell": {"a": 5.423, "b": 9.96, "c": 12.203, "beta": 99.21}, "sites": [["Os", "4e", 0.0088, 0.2478, 0.0012], ["Os", "4e", 0.3443, 0.5122, 0.2187], ["O", "4e", 0.4052, 0.0748, 0.8384], ["O", "4e", 0.4618, 0.5625, 0.8615], ["O", "4e", 0.4829, 0.6613, 0.2493], ["F", "4e", 0.0209, 0.5591, 0.229], ["F", "4e", 0.0918, 0.6666, 0.6352], ["F", "4e", 0.1036, 0.1583, 0.6421], ["F", "4e", 0.1913, 0.5954, 0.0527], ["F", "4e", 0.1968, 0.1022, 0.0552], ["F", "4e", 0.2667, 0.6799, 0.4444], ["F", "4e", 0.2794, 0.1753, 0.4496]]}}, "values": {"formation_energy_eV_per_atom": -1.67, "energy_above_hull_meV_per_atom": 7, "cohesive_energy_eV_per_atom": 4.33, "band_gap_eV": 1.21, "gap_is_direct": false, "least_direct_gap_eV": 1.25, "density_g_per_cm3": 6.0, "volume_Å3_per_atom": 12.95, "magnetic_order": "ferrimagnetic", "kind_of_order_is_decided_in_this_method": false, "net_moment_μB_per_formula_unit": 1.5, "formation_energy_with_spin_orbit_eV_per_atom": -1.669, "band_gap_with_spin_orbit_eV": 1.1, "dimensions_of_bonding": 0, "is_polar": false, "nearest_neighbours_Å": {"Os–O": 1.68, "Os–F": 1.85}, "neighbours": {"Os1": "6 F at 1.85 to 1.97 Å [OsF₆ octahedron]", "Os2": "3 O at 1.68 Å and 3 F (1 at 1.87, 1 at 2.22 and 1 at 2.25 Å) [OsO₃F₃ octahedron, uneven bonds, angles 73 to 104°]", "O1, O2 and O3": "1 Os at 1.68 Å", "F1, F2, F5, F6 and F7": "1 Os at 1.85 to 1.87 Å", "F3 and F4": "2 Os (1 at 1.96 to 1.97 and 1 at 2.22 to 2.25 Å) (134 to 139° apart)"}, "shortest_distances_of_other_pairs_Å": {"Os–Os": 3.86}, "lowest_mixture_of_other_formulas": [{"formula": "OsOF4", "space_group": "C2/m", "share_of_atoms": 0.75, "formation_energy_eV_per_atom": -1.784, "structure_is_by_analogy": true}, {"formula": "OsO3F2", "space_group": "P2_1/c", "share_of_atoms": 0.25, "formation_energy_eV_per_atom": -1.357, "structure_is_from": "the Materials Project"}], "energy_above_that_mixture_meV_per_atom": 7}, "measured": ["Measured at 133 K: a = 5.423 Å, b = 9.960 Å, c = 12.203 Å and β = 99.21° (Shorafa and Seppelt, Inorganic Chemistry, 2006; COD 4332766). The relaxed volume is 4.4% smaller. In the measured cell, the relaxed fractional coordinates put every atom within 0.11 Å of its measured place.", "Measured: volume 13.55 Å³/atom (133 K, diffraction)."], "notes_on_the_results": {"notes": ["Through its 6 F, Os1 shares corners with 2 Os (Os–F–Os 134 to 139°). Through its 3 O and 3 F, Os2 shares corners with 2 Os (Os–F–Os 134 to 139°).", "The strongest bonds, judged by their lengths, form separate Os₄O₆F₁₄ groups, and the shortest contact between those is O–F at 2.71 Å.", "The relaxed crystal is itself among the listed phases, one from the Materials Project, and the Materials Project or the COD lists a sample in its space group.", "The magnetic order is undecided, since the lowest states are too close to rank with confidence.", "The gap depends on the order: in r²SCAN+rVV10 and on the same k-points, another state, with opposed spins and no net moment, has a gap that is 0.11 eV wider.", "The band gap runs from the top of the valence bands at the zone-boundary point k = (0.5, 0, 0) in the majority spin to the bottom of the conduction bands at Γ in the other. The least direct gap within one spin lies at the zone-boundary point k = (0.5, 0, 0). Here k is in the reciprocal axes of the conventional cell.", "Its band edges weren't searched for again with spin–orbit coupling, so its gap with that may be too wide."]}, "run_times": {"relaxation_and_ground_state": ["The learned potential PET-MAD, first guess at the structure, which DFT may not use (48 atoms): 29 s on 4 vCPUs (Intel Xeon).", "r²SCAN+rVV10 single point, 23 runs: from 5 s (48 atoms, 12 k-points, light settings) to 51 s (96 atoms, 8 k-points, spin-polarised, light settings) on 16 vCPUs, summing to 9.9 min.", "r²SCAN+rVV10 relaxation, 4 runs (spin-polarised): from 25 s (48 atoms, 72 k-points, 2 steps) to 77 s (48 atoms, 16 k-points, 9 steps) on 16 vCPUs, summing to 3.7 min.", "r²SCAN+rVV10 single point with band energies, 3 runs (48 atoms, spin-polarised): from 73 s (12 k-points, bands at 15 k-points) to 7.8 min (72 k-points, bands at 81 k-points) on 16 vCPUs (Intel Xeon), summing to 12 min.", "r²SCAN+rVV10+SOC single point with band energies (48 atoms, 12 k-points, bands at 15 k-points): 2.2 min on 16 vCPUs (Intel Xeon).", "Together these used 7.6 vCPU-hours."]}}